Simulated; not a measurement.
{"formula": "Ca3Cr2Si3O12", "space_group": "Ia-3d", "property": "relaxed structure and ground state", "method": {"name": "PBE+U (U = 2.8 eV on Cr)", "program": "dft", "in_general": "The crystal is relaxed with density functional theory in a plane-wave PAW code, using PBE+U, with spin. That is PBE, a GGA functional, with Dudarev's U of 2.4 eV on V, 2.8 eV on Cr, 3.9 eV on Mn, 3.5 eV on Fe, 3.32 eV on Co, 6.2 eV on Ni, 4.38 eV on Mo and 6.2 eV on W. DFT starts from a learned potential's guess (PET-MAD or PET-OMat) where that lies near the starting structure, and from the starting structure too where the guess goes far. A few collinear magnetic orders are tried wherever a moment survives, and the relaxation keeps the starting symmetry unless such an order, or an order of the orbitals, lowers it. All this is at 0 K, for perfectly ordered crystals, without zero-point energy, spin–orbit coupling or long-range dispersion forces. Each U acts on the metal's d orbitals, made orthogonal to its neighbours' orbitals. The values are those that Wang et al. use (2021, Sci. Rep. 11, 15496), but we refitted V's, Cr's and Fe's to measured enthalpies, since theirs act on other orbitals and are too strong on these. With a U the d electrons can settle in several states. So where a magnetic ion's electrons have a choice of orbitals, or a magnet has little or no gap, the DFT code searches for the lowest state within the cell. Where its orbitals have less symmetry than the crystal, the atoms are free to follow.", "caveats": ["The reference energies of O₂, F₂, Cl₂ and each metal with a U, and most values of U, were fitted to measured formation enthalpies, which may have included this crystal's."]}, "values": {"volume_Å3_per_atom": 11.15, "density_g_per_cm3": 3.73, "formation_energy_eV_per_atom": -3.089, "band_gap_eV": 3.29, "least_direct_gap_eV": 3.29, "magnetic_order": "antiferromagnetic", "net_spin_moment_μB_per_formula_unit": 0.0, "largest_atomic_spin_moment_μB": 2.48}, "structure": {"cell": {"a": 12.127}, "sites": [["Ca", "24c", 0.125, 0, 0.25], ["Cr", "16a", 0, 0, 0], ["Si", "24d", 0.375, 0, 0.25], ["O", "96h", 0.0389, 0.0477, 0.6548]], "relaxed_in": "PBE+U (U = 2.8 eV on Cr)", "starting_structure": "a measured one from the Crystallography Open Database", "before_relaxation": {"space_group": "Ia-3d", "cell": {"a": 11.997}, "sites": [["Ca", "24c", 0.125, 0, 0.25], ["Cr", "16a", 0, 0, 0], ["Si", "24d", 0.375, 0, 0.25], ["O", "96h", 0.0392, 0.0477, 0.6543]]}}, "measured": ["Measured at an unlisted temperature: a = 11.997 Å (Andrut and Wildner, Physics and Chemistry of Minerals, 2002; COD 9007149). The relaxed volume is 3.3% larger. In the measured cell, the relaxed fractional coordinates put every atom within 0.01 Å of its measured place."], "notes_on_the_results": {"notes": ["Relaxed Ca₃Cr₂Si₃O₁₂: space group Ia-3d, 80 atoms in the primitive cell, 11.15 Å³ per atom, 3.73 g/cm³", "Neighbours: Ca has 8 O (4 at 2.37 and 4 at 2.52 Å). Cr has 6 O at 2.02 Å [CrO₆ octahedron]. Si has 4 O at 1.66 Å [SiO₄ tetrahedron, angles 102 to 113°]. O has 1 Si at 1.66 Å, 1 Cr at 2.02 Å (Si–O–Cr 134°) and 2 Ca at 2.37 and 2.52 Å. The shortest Ca–Si distance is 3.03 Å, Ca–Cr 3.39 Å, Cr–Si 3.39 Å, Ca–Ca 3.71 Å and Si–Si 3.71 Å.", "Formation energy: −3.089 eV per atom, from fcc Ca (space group Fm-3m), Cr's fitted energy, Si (space group Fd-3m) and O₂'s fitted energy.", "Magnetism: antiferromagnetic, with no net moment. Spins are opposed in all of the Cr–Cr pairs at 5.25 Å and in none at 6.06 Å. The spins form alternating (100) layers, 3.0 Å apart. The moments within atomic spheres, whose radii are about 0.4 of each atom's shortest bond and so grow with it, are Cr ±2.48 μB.", "This is the lowest state found from 16 collinear starts. On the structure relaxed from parallel spins, rougher runs with fewer k-points give the states these energies in meV per Cr, by the share of Cr–Cr pairs that are opposed: this order (all at 5.25 Å), −0.7; parallel, 0; 3/4 at 5.25 Å, +0.1; 1/4 at 5.25 Å, +0.5. With the full k-points, and relaxed only where that promised a gain, this state lies 0.7 meV per Cr below parallel spins. Relaxing this order promised next to no gain, so its structure is the one to which the parallel start relaxed. The list leaves out further states, from +0.5 up.", "Occupations of the d shells' natural orbitals, out of 1 for each spin, with U = 2.8 eV on Cr: Cr, majority 0.99 × 3, 0.31 × 2 and minority 0.22 × 2, 0.09 × 2, 0.07.", "Band gap (PBE+U): 3.29 eV, direct, at H."]}, "run_times": {"this_calculation": ["The learned potential PET-OMat, first guess at the structure, which DFT may not use (80 atoms): 15 s on 4 vCPUs (Intel Xeon).", "PBE+U single point, 16 runs (spin-polarised): from 10 s (80 atoms, 2×2×2 k-mesh, light settings) to 52 s (80 atoms, 4×4×4 k-mesh) on 16 vCPUs (AMD EPYC), summing to 6.5 min.", "PBE+U single point, 3 runs (80 atoms, 2×2×2 k-mesh, spin-polarised, light settings): 31 to 53 s each on 4 vCPUs (AMD EPYC), summing to 2.2 min.", "PBE+U relaxation (80 atoms, 3×3×3 k-mesh, spin-polarised, 5 steps): 24 s on 16 vCPUs (AMD EPYC).", "PBE+U single point (80 atoms, 2×2×2 k-mesh, light settings): 32 s on 4 vCPUs (AMD EPYC).", "PBE+U single point with band energies, 2 runs (80 atoms, 4×4×4 k-mesh, spin-polarised): 28 s (bands at 2 k-points) and 31 s (bands at 8 k-points) on 16 vCPUs (AMD EPYC).", "Together these used 2.3 vCPU-hours."]}}